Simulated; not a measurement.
{"material": "amorphous SiO₂/largely crystalline HfO₂ with an oxide layer of 50% Sr and 50% Zr, at 10.9×10¹⁴ cations/cm²", "family": "thinner and thicker dipole layers between amorphous silica and largely crystalline hafnia", "design": {"dopant": "Zr", "codopant": "Sr", "share": 50, "cations": 12}, "added_cations_1e14_per_cm2": {"Sr": 5.44, "Zr": 5.44}, "method": "Learned potentials made this structure. NEP89 quenched the two films, and PET-MAD relaxed them, and then, with every mass set to 25 u, melted the middle of the stack at 5000 K, held it at 3200 K for 4.5 ps, cooled it to 1400 K in 9 ps and then to 100 K, and relaxed it. r²SCAN at 500 eV (PAW, Γ point, dipole correction) then relaxed it for up to 12 steps, towards 0.12 eV/Å. Atoms tagged 0 stayed where the potentials put them, and those tagged 2 moved as one body. The undoped stacks' and crystalline oxides' values were calculated beforehand in the DFT code, with the same PAW files. A threshold shift is the vacuum step of a blank, which is the same stack with a layer of HfO₂, less this stack's. The blank's layer has as many cations as this one. What HSE06 adds to the blank is taken from a blank with eight. No cell was tested for whether bonds still join the silica to the hafnia.", "check_against_measurements": "At this dose the method failed its check. With La, Al and Y, mean shifts from the blank were 0.37 V off, where predicting no shift gives 0.29, though the three came out in the measured order. From the stack with no layer, which wasn't the check's zero, they were 0.20 V off. The measured values were interpolated or scaled from other doses, and the other elements and quantities are unchecked at this one. Measured with Sr alone, in other stacks: the most negative of five caps of unknown dose (Kirsch et al., Applied Physics Letters, 2008), whose shifts were 0.25 to 0.6 V in size (Sivasubramani et al., VLSI Symposium 2007). No measured shift was compared for Zr.", "limits": "There is no silicon channel, gate metal or fixed charge, and the layer was put at the interface by hand. The potentials have no explicit long-range electrostatics. PET-MAD's energies favour large dipoles more than r²SCAN's do, so it probably exaggerates differences between layers. The slab's free faces can set its gap. The melt's height is fixed by an assumed volume for each oxide, which the added thickness mostly repeats.", "note": "This is one small glass. Its step scatters from glass to glass by 0.6 to 1.2 V, depending on the layer, so only the mean of many is a prediction. A state's shares are as the DFT code divides it among the atoms, and another division would give other shares.", "zero_of_the_shifts": "The blank only adds HfO₂ to HfO₂, which should shift nothing, yet its vacuum step lies 0.41 ± 0.05 V from that of the stack with no layer, for an unknown cause. So the zero of these shifts is unsure by about that much, and those from the blank were mostly more negative than the measured ones.", "threshold_shift_of_all_cells_V": {"mean": -0.906, "standard_error": 0.074, "cells": 127, "mean_from_the_stack_with_no_layer": -0.501}, "r2SCAN": {"vacuum_step_hafnia_less_silica_eV": -0.305, "slab_gap_eV": 3.991, "highest_filled_state_shares": {"Si": 0.0, "O": 0.95, "Hf": 0.05, "Zr": 0.0, "Sr": 0.0}, "lowest_empty_state_shares": {"Si": 0.05, "O": 0.51, "Hf": 0.16, "Zr": 0.08, "Sr": 0.2}, "threshold_shift_V": -1.418, "largest_force_left_eV_per_angstrom": 0.096, "dopants": {"Sr": {"effective_coordination_number": 5.83, "oxygen_bond_angstrom": 2.576, "share_of_its_oxygens_on_Si": 0.62, "share_of_its_oxygens_on_Hf": 0.41}, "Zr": {"effective_coordination_number": 5.57, "oxygen_bond_angstrom": 2.088, "share_of_its_oxygens_on_Si": 0.17, "share_of_its_oxygens_on_Hf": 0.77}}, "Si_O_Si_bridges": 42, "oxygens_on_one_Si": 12, "O_O_bonds": 0}, "structure_from_the_learned_potentials": {"cell_angstrom": [10.5, 10.5, 31.0], "elements": "Si Si O O Si O O Si O Si Si Si O O O O Si Si O O O O Si O O O O O Si O Si O O O O O Si O Si O Si O O O O O O O O O Si O Si Si Si Si O Si O O O O O Si Si O O O O O O Si O O O O O O Hf O O O O O Hf O O Hf O Hf O O Hf O O O Hf Hf O Hf Hf O O Hf O O O O Hf Hf O Hf Hf Hf O O O O Hf O O O O O O O Hf O Hf Hf O O Hf O O O O Hf Hf Hf O Hf O O O O O O Zr Sr O Sr Zr O O Sr O O Zr O O O O O Sr O Sr Sr Zr Zr O O O Zr", "tags": "100111101110010111010010101001011010100111000111111010001110000100111010112212212112222221111121121222211212222121211112221111112122212121211122111111111111111111111111111111", "positions_angstrom": [[6.556, 5.223, 14.355], [10.06, 7.42, 6.55], [2.42, 7.739, 7.689], [3.646, 7.809, 9.853], [4.349, 3.271, 13.854], [0.125, 3.226, 9.528], [7.074, 6.026, 10.547], [6.4, 3.985, 7.097], [6.547, 0.602, 11.286], [2.746, 1.615, 16.169], [9.476, 2.556, 10.449], [7.18, 6.887, 6.244], [9.618, 8.591, 7.602], [5.296, 9.539, 19.875], [2.889, 2.609, 8.613], [0.754, 9.616, 10.358], [3.081, 4.765, 11.481], [8.03, 4.951, 9.732], [6.654, 5.325, 6.154], [3.266, 3.815, 12.766], [2.307, 5.9, 5.893], [6.117, 7.909, 5.513], [6.8, 7.016, 11.833], [0.992, 3.598, 7.087], [4.078, 4.295, 10.276], [8.722, 7.001, 5.684], [0.796, 7.171, 10.934], [6.251, 1.048, 8.66], [8.091, 9.01, 7.967], [6.179, 6.23, 13.127], [3.432, 8.661, 8.539], [2.308, 1.061, 10.854], [5.368, 2.321, 13.001], [0.709, 1.144, 8.534], [8.267, 3.642, 10.688], [4.889, 4.062, 7.666], [0.169, 5.696, 10.952], [2.571, 5.163, 8.367], [4.986, 8.916, 6.138], [2.502, 0.124, 15.675], [1.703, 0.3, 9.615], [0.36, 8.908, 12.925], [0.806, 8.001, 5.646], [0.138, 6.085, 7.311], [6.625, 2.439, 6.515], [7.3, 0.542, 13.735], [8.678, 1.244, 9.886], [7.865, 6.13, 19.833], [1.53, 4.769, 11.008], [9.529, 5.639, 9.758], [3.918, 7.694, 11.406], [2.778, 10.134, 8.531], [1.157, 8.586, 11.57], [1.266, 2.675, 8.422], [3.678, 4.028, 8.733], [6.469, 0.862, 7.036], [3.554, 6.236, 11.963], [5.958, 0.815, 12.843], [7.967, 7.925, 12.489], [7.447, 4.266, 8.296], [7.717, 10.283, 6.98], [4.834, 8.659, 7.745], [3.55, 8.438, 5.452], [7.213, 0.523, 9.824], [1.484, 5.181, 7.141], [7.299, 7.582, 7.73], [1.472, 2.494, 16.661], [7.719, 9.486, 9.497], [9.956, 2.161, 11.951], [5.354, 0.035, 6.111], [5.495, 8.013, 11.595], [2.321, 7.546, 6.074], [5.308, 2.616, 19.61], [7.798, 7.834, 21.862], [3.654, 4.345, 25.497], [6.099, 7.839, 25.545], [5.073, 4.242, 21.637], [6.419, 6.087, 23.733], [7.536, 0.839, 24.013], [0.054, 2.634, 19.797], [3.698, 6.084, 23.537], [3.835, 1.581, 17.37], [3.939, 4.471, 17.213], [8.952, 9.587, 23.536], [7.536, 4.338, 24.019], [8.906, 7.84, 25.494], [3.652, 0.84, 25.488], [2.287, 7.836, 24.015], [6.094, 0.835, 25.538], [9.316, 6.126, 21.354], [7.848, 9.457, 19.855], [0.056, 5.787, 19.741], [6.448, 7.846, 20.252], [10.358, 4.309, 21.77], [8.9, 0.841, 25.489], [2.84, 5.755, 19.682], [9.238, 9.555, 21.4], [10.2, 6.087, 25.122], [10.353, 0.803, 21.646], [2.287, 4.338, 24.019], [4.952, 9.585, 25.116], [6.418, 2.589, 23.73], [1.172, 9.588, 23.735], [5.224, 3.046, 17.553], [7.85, 4.402, 21.863], [6.098, 4.334, 25.548], [2.539, 4.382, 21.907], [8.946, 2.592, 23.536], [4.949, 6.086, 25.124], [2.284, 0.839, 24.017], [3.697, 2.595, 23.538], [6.575, 4.319, 20.265], [7.539, 7.837, 24.018], [3.832, 6.137, 21.483], [1.168, 6.087, 23.728], [7.803, 0.782, 21.809], [9.098, 7.836, 17.628], [10.302, 7.909, 21.32], [9.212, 2.592, 21.416], [8.904, 4.345, 25.494], [3.7, 9.585, 23.532], [1.167, 2.588, 23.727], [2.595, 7.814, 21.814], [7.86, 9.629, 15.994], [7.774, 2.618, 20.004], [7.67, 4.232, 13.789], [7.726, 1.124, 15.763], [6.868, 0.512, 18.048], [10.199, 9.587, 25.124], [4.324, 6.14, 18.184], [0.849, 7.835, 25.544], [0.843, 0.839, 25.546], [4.949, 2.588, 25.123], [5.065, 7.87, 21.719], [0.847, 4.335, 25.545], [6.128, 7.425, 18.068], [3.656, 7.838, 25.487], [3.818, 9.56, 21.384], [10.198, 2.588, 25.121], [8.663, 9.84, 17.981], [7.156, 6.202, 15.52], [3.93, 2.571, 21.407], [6.423, 9.586, 23.725], [8.946, 6.089, 23.536], [2.559, 2.571, 19.94], [2.61, 9.874, 19.719], [9.238, 2.167, 14.829], [2.513, 0.818, 21.891], [9.474, 3.624, 13.399], [2.586, 0.45, 13.197], [9.912, 5.414, 12.353], [9.036, 10.198, 12.097], [1.27, 0.905, 20.169], [3.198, 7.558, 17.58], [6.322, 2.442, 16.028], [4.196, 9.688, 17.701], [2.763, 8.684, 12.032], [9.235, 1.247, 17.162], [1.264, 4.294, 20.262], [5.033, 0.876, 21.532], [5.137, 4.469, 14.6], [5.308, 6.096, 20.048], [10.289, 10.055, 19.324], [10.472, 4.439, 14.864], [9.698, 6.943, 14.235], [6.428, 4.636, 18.179], [6.303, 8.574, 14.484], [1.198, 7.825, 19.161], [7.907, 6.178, 17.669], [10.112, 3.097, 16.503], [4.885, 10.238, 13.304], [9.182, 4.654, 17.301], [3.428, 2.394, 14.842], [6.55, 0.845, 20.105]]}, "structure_after_r2SCAN": {"cell_angstrom": [10.5, 10.5, 31.0], "elements": "Si Si O O Si O O Si O Si Si Si O O O O Si Si O O O O Si O O O O O Si O Si O O O O O Si O Si O Si O O O O O O O O O Si O Si Si Si Si O Si O O O O O Si Si O O O O O O Si O O O O O O Hf O O O O O Hf O O Hf O Hf O O Hf O O O Hf Hf O Hf Hf O O Hf O O O O Hf Hf O Hf Hf Hf O O O O Hf O O O O O O O Hf O Hf Hf O O Hf O O O O Hf Hf Hf O Hf O O O O O O Zr Sr O Sr Zr O O Sr O O Zr O O O O O Sr O Sr Sr Zr Zr O O O Zr", "tags": "100111101110010111010010101001011010100111000111111010001110000100111010112212212112222221111121121222211212222121211112221111112122212121211122111111111111111111111111111111", "positions_angstrom": [[6.713, 5.024, 14.156], [10.06, 7.42, 6.55], [2.42, 7.739, 7.689], [3.685, 7.77, 9.82], [4.388, 3.178, 13.784], [0.114, 3.22, 9.501], [7.104, 6.047, 10.418], [6.4, 3.985, 7.097], [6.501, 0.492, 11.259], [2.799, 1.501, 16.101], [9.483, 2.544, 10.447], [7.18, 6.887, 6.244], [9.618, 8.591, 7.602], [5.515, 9.289, 19.548], [2.889, 2.609, 8.613], [0.776, 9.583, 10.326], [3.091, 4.741, 11.486], [8.075, 4.938, 9.707], [6.654, 5.325, 6.154], [3.284, 3.775, 12.752], [2.307, 5.9, 5.893], [6.117, 7.909, 5.513], [6.868, 6.986, 11.736], [0.992, 3.598, 7.087], [4.088, 4.297, 10.268], [8.722, 7.001, 5.684], [0.863, 7.144, 10.906], [6.251, 1.048, 8.66], [8.091, 9.01, 7.967], [6.33, 6.067, 12.969], [3.432, 8.661, 8.539], [2.292, 1.066, 10.833], [5.307, 2.173, 12.895], [0.709, 1.144, 8.534], [8.28, 3.633, 10.66], [4.889, 4.062, 7.666], [0.195, 5.69, 11.001], [2.571, 5.163, 8.367], [4.986, 8.916, 6.138], [2.331, 0.085, 15.554], [1.692, 0.291, 9.604], [0.437, 8.892, 12.904], [0.806, 8.001, 5.646], [0.138, 6.085, 7.311], [6.625, 2.439, 6.515], [7.363, 0.477, 13.645], [8.665, 1.231, 9.909], [8.054, 5.886, 19.541], [1.538, 4.729, 11.027], [9.576, 5.621, 9.787], [3.951, 7.653, 11.378], [2.778, 10.134, 8.531], [1.204, 8.561, 11.54], [1.266, 2.675, 8.422], [3.678, 4.028, 8.733], [6.469, 0.862, 7.036], [3.556, 6.215, 11.967], [5.979, 0.695, 12.832], [8.0, 7.925, 12.39], [7.447, 4.266, 8.296], [7.717, 10.283, 6.98], [4.834, 8.659, 7.745], [3.55, 8.438, 5.452], [7.208, 0.498, 9.827], [1.484, 5.181, 7.141], [7.299, 7.582, 7.73], [1.668, 2.454, 16.756], [7.727, 9.472, 9.484], [10.026, 2.148, 11.915], [5.354, 0.035, 6.111], [5.524, 7.943, 11.582], [2.321, 7.546, 6.074], [5.519, 2.341, 19.302], [8.007, 7.588, 21.54], [3.861, 4.077, 25.168], [6.307, 7.571, 25.216], [5.289, 3.972, 21.318], [6.626, 5.819, 23.404], [7.743, 0.571, 23.684], [0.244, 2.369, 19.445], [3.906, 5.816, 23.208], [4.01, 1.301, 17.157], [4.051, 4.216, 16.951], [9.16, 9.319, 23.207], [7.744, 4.07, 23.69], [9.114, 7.572, 25.165], [3.86, 0.572, 25.159], [2.495, 7.568, 23.686], [6.302, 0.567, 25.209], [9.53, 5.846, 21.043], [8.081, 9.178, 19.506], [0.261, 5.519, 19.43], [6.654, 7.595, 19.959], [10.577, 4.023, 21.442], [9.108, 0.573, 25.16], [3.044, 5.497, 19.361], [9.454, 9.28, 21.086], [10.408, 5.819, 24.793], [10.564, 0.54, 21.308], [2.495, 4.07, 23.69], [5.16, 9.317, 24.788], [6.625, 2.321, 23.402], [1.38, 9.32, 23.406], [5.357, 2.819, 17.277], [8.066, 4.131, 21.525], [6.305, 4.066, 25.22], [2.751, 4.123, 21.571], [9.154, 2.324, 23.208], [5.157, 5.818, 24.796], [2.492, 0.571, 23.688], [3.905, 2.327, 23.209], [6.769, 4.053, 19.956], [7.746, 7.569, 23.689], [4.031, 5.883, 21.167], [1.376, 5.819, 23.399], [8.009, 0.497, 21.461], [9.375, 7.505, 17.215], [10.505, 7.63, 21.029], [9.42, 2.324, 21.08], [9.112, 4.077, 25.166], [3.908, 9.317, 23.203], [1.375, 2.32, 23.398], [2.8, 7.553, 21.463], [8.3, 9.376, 15.606], [7.975, 2.344, 19.669], [7.729, 3.939, 13.601], [7.913, 0.899, 15.644], [7.106, 0.172, 17.632], [10.407, 9.318, 24.795], [4.522, 5.869, 17.889], [1.057, 7.567, 25.216], [1.051, 0.571, 25.217], [5.157, 2.32, 24.794], [5.275, 7.628, 21.416], [1.055, 4.067, 25.216], [6.342, 7.192, 17.761], [3.864, 7.57, 25.158], [4.039, 9.308, 21.067], [10.406, 2.32, 24.792], [8.963, 9.513, 17.665], [7.386, 5.975, 15.302], [4.14, 2.303, 21.094], [6.631, 9.318, 23.396], [9.154, 5.821, 23.207], [2.767, 2.302, 19.635], [2.837, 9.621, 19.4], [9.401, 2.026, 14.758], [2.731, 0.551, 21.56], [9.631, 3.584, 13.419], [2.661, 0.397, 13.144], [9.974, 5.446, 12.425], [9.096, 10.176, 12.111], [1.483, 0.638, 19.843], [3.431, 7.305, 17.245], [6.48, 2.221, 15.794], [4.365, 9.446, 17.42], [2.815, 8.676, 11.97], [9.492, 0.947, 17.008], [1.473, 4.021, 19.932], [5.267, 0.616, 21.204], [5.265, 4.348, 14.474], [5.512, 5.854, 19.756], [10.542, 9.724, 19.016], [10.579, 4.334, 14.93], [9.898, 7.067, 14.44], [6.514, 4.431, 17.882], [6.455, 8.381, 14.4], [1.454, 7.537, 18.925], [8.064, 5.921, 17.41], [10.256, 2.856, 16.496], [4.96, 10.096, 13.373], [9.183, 4.286, 17.281], [3.479, 2.301, 14.784], [6.768, 0.57, 19.777]]}, "run_times": ["melt and quench of 2 cells with the learned potential PET-MAD, 64 runs (174 atoms): 2,868 to 5,263 s each on 4 vCPUs (AMD EPYC, Intel Xeon).", "r²SCAN relaxation, 127 runs (174 atoms): 126 to 1,047 s each on 16 vCPUs (AMD EPYC, Intel Xeon).", "HSE06 single point, 4 runs (174 atoms): 421 to 773 s each on 16 vCPUs (AMD EPYC)."]}